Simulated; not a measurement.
{"what": "The least recoil energy that knocks MgF off a surface, as in sputtering and in the ion step of plasma atomic layer etching", "surface": "bare MgO(100), then modified (O replaced by 2 F: 16 in the cell, or 11.4 per nm²)", "kick": "It's given to the group MgF, led by its Mg, with ligands that it shared with its neighbours, along the outward normal. All its atoms get the same velocity, whereas a real collision usually hits one. Of a recoil of the Mg alone, only 56% would be the motion of the group as a whole, so its threshold could be quite different.", "series": "Other records change the material, its ending, the modifier, its coverage, the kicked atoms or the angle.", "method": "Born–Oppenheimer molecular dynamics in plane-wave PAW DFT, with r²SCAN in VASP, a cutoff of 400 eV and no dipole correction. It has Γ alone, Gaussian smearing of 0.08 eV, whose free energy it follows, and the PAW files F, Mg and O.", "search": "The kicked atoms are given one common velocity, and the rest start still, at 0 K. Velocity Verlet moves them on VASP's forces, with no thermostat and a time step that keeps each move under about 0.1 Å. As bonds stretch, the electrons are solved again from spin-polarised starts, and a lower state is taken. A trial near the threshold then goes back to about where that state became the lower. The energy that it still gains is added to the outward motion of the kicked atoms and their ligands. A trial ends once the leading atom has turned back, or has come clear, with whatever it carries, by 2.5 Å more than the covalent radii's sum and at least 4 Å, or by 0.8 Å less once it's over the whole slab and pulled by under 0.2 eV/Å. One that does neither in 1.6 ps or 700 steps, or that nears the slab's next image, counts as not leaving. One that is clear counts as leaving if it has energy to spare. That is its kinetic energy along the normal, less the binding that remains and the numerical drift of the total energy, of which a hot molecule, or one with atoms that weren't kicked, is charged only its rise's share. The binding comes from the slab and the fragment calculated apart, each neutral and as it stands. Kicks are tried until one that takes it off and one that doesn't lie within 6%. That assumes that a stronger kick never does less, which can fail where the atom runs into others or can take them with it. Where that seemed likely, a weaker kick was tried too.", "limits": "This is one site and one direction, and counts only the first flight. What leaves is taken to be neutral, and the electrons stay in their lowest state that was found. Their total spin is free to change, which a real flight may be too quick for, and would then cost more. There are no vibrations, which would spread the threshold, and no spin–orbit coupling, which would lower it for a heavy open-shell atom. It isn't the ion energy at which sputtering begins, since an ion passes on only part of its energy, and that has to be turned outwards.", "check_against_measurements": "Three thresholds in r²SCAN were checked against electron-beam damage. A threshold's largest part is the energy to free an atom, which was checked by 24 elements' cohesive energies, without zero-point or spin–orbit terms. In r²SCAN those are a mean of 0.36 eV (6%) off, and the differences between elements 0.51 eV (25%), of which 94% have the right sign. The three thresholds meet the marks that were set beforehand, and those differences miss theirs, of 20%. Neither check has a surface of this sort, so it's unchecked.", "slab": "Mg₄₈F₃₂O₃₂, over 141 Å². The slab was cut from the bulk crystal, with 3 planes, of which the lowest is held. Its back is bare and relaxed. The modified layer is the lowest, in r²SCAN+rVV10 in our DFT code, of those that learned potentials proposed after 35,708 trial structures. A plasma leaves a layer that is less ordered, and often thicker. Its lattice is r²SCAN+rVV10's, from our DFT code. Its free atoms were relaxed in r²SCAN in VASP, to a largest force of 0.04 eV/Å.", "threshold_in_r²SCAN": {"eV": 13.3, "between_eV": [13.08, 13.8], "found": "where the spare energy vanishes, by interpolation", "the_Mg_leaves_just_above_it_as": "MgF", "ratio_to_the_frozen_removal_energy": 1.24}, "the_kicked_atoms": {"about": "In r²SCAN, before the kick. Bonds are judged by distance, up to 1.25 times the covalent radii's sum, but none is counted between a compound's cations, and only one for an H on a non-metal. Bader's charges scatter by about 0.1 e between like atoms.", "kicked_mass_Da": 43.3, "depth_of_the_Mg_under_the_highest_atom_Å": 0.45, "bonds_to_the_rest_Å": {"Mg–F": [1.96, 1.96, 1.96, 1.97], "F–Mg": [1.87]}, "bonds_within_the_group_Å": {"Mg–F": [1.86]}, "Bader_charges_e": {"the_kicked_Mg": 1.71, "the_whole_group": 0.86, "mean_of_the_atoms_that_hold_it": {"F": -0.87, "Mg": 1.7}}, "the_slab's_gap_on_these_k_points_eV": 4.35}, "frozen_removal_energy": {"about": "The energy to take the kicked atoms far away with every atom frozen, theirs and the slab's, as single points on the r²SCAN structure. The slab and the free atoms are each neutral, and each the lowest that a few starting spins led to. The other methods start from r²SCAN's electronic states, and only rVV10 has long-range dispersion. Nothing relaxes, so it's more than a desorption energy.", "eV": {"r²SCAN": 10.69, "r²SCAN+rVV10": 10.87, "PBEsol": 10.0, "RPBE": 8.98, "HSE06": 11.09}, "the_methods": "agree that it costs energy", "spread_eV": 2.11, "spread_%_of_r²SCAN's": 19.7, "moments_in_r²SCAN_μB": {"free MgF": 1, "the slab that is left": 0.96}}, "trials_in_r²SCAN": [{"kick_eV": 13.08, "outcome": "MgF comes clear, but would fall back", "after_fs": 130, "steps_calculated": 90, "highest_rise_of_the_group's_centre_Å": 4.96, "kinetic_energy_along_the_normal_eV": 0.49, "binding_that_remains_eV": 0.71, "spare_eV": -0.19, "gained_by_changes_of_spin_state_eV": 0.03, "drift_of_the_total_energy_%_of_the_kick": -0.3}, {"kick_eV": 13.8, "outcome": "MgF leaves", "after_fs": 112, "steps_calculated": 79, "highest_rise_of_the_group's_centre_Å": 5.06, "kinetic_energy_along_the_normal_eV": 1.31, "binding_that_remains_eV": 0.84, "spare_eV": 0.52, "gained_by_changes_of_spin_state_eV": 0.03, "drift_of_the_total_energy_%_of_the_kick": -0.5}, {"kick_eV": 15.27, "outcome": "MgF leaves", "after_fs": 94, "steps_calculated": 71, "highest_rise_of_the_group's_centre_Å": 5.13, "kinetic_energy_along_the_normal_eV": 3.05, "binding_that_remains_eV": 0.81, "spare_eV": 2.32, "gained_by_changes_of_spin_state_eV": 0.04, "drift_of_the_total_energy_%_of_the_kick": -0.6}], "the_slowest_flight_that_left": {"about": "In r²SCAN, after the kick of 13.8 eV. The rise, the kinetic energy and the pull are along the normal, for the centre of mass of the kicked atoms with any ligands that hung on them, less any that have broken away. Their moment is that within the PAW spheres, which hold only part of it.", "columns": ["fs", "rise_Å", "kinetic_energy_eV", "the_cell's_potential_energy_eV", "pull_back_eV_per_Å", "moment_μB"], "rows": [[6.96, 0.54, 12.88, 0.91, 2.7, 0.0], [14.26, 1.07, 11.18, 2.49, 3.52, 0.0], [20.67, 1.51, 9.55, 3.89, 3.76, 0.0], [28.68, 2.01, 7.7, 5.28, 3.56, 0.0], [38.25, 2.53, 5.98, 6.42, 2.98, 0.0], [49.17, 3.06, 4.53, 7.22, 2.52, 0.0], [60.04, 3.51, 3.44, 7.69, 2.26, 0.0], [74.71, 4.04, 2.37, 8.71, 1.85, 0.0], [90.9, 4.52, 1.68, 9.35, 1.03, 0.0], [110.11, 5.01, 1.33, 9.69, 0.42, 0.1]], "hardest_pull_eV_per_Å": 3.89, "at_a_rise_of_Å": 1.59, "as_MgF_comes_clear": {"angle_from_the_normal_deg": 31, "kinetic_energy_of_its_sideways_motion_eV": 0.48, "kinetic_energy_of_its_rotation_and_vibration_eV": 1.19, "kinetic_energy_of_the_slab_eV": 1.0, "largest_move_of_an_atom_of_the_slab_Å": 0.83}}, "tests_of_the_method": {"The frozen removal energy in r²SCAN on a shifted 2×2 mesh": {"eV": 10.69, "difference_eV": 0.0, "difference_%": 0.0}}, "structure": {"about": "In Å, with atoms counted from 0.", "cell": [[11.866, 0.0, 0.0], [0.0, 11.866, 0.0], [0.0, 0.0, 20.5]], "symbols": ["Mg", "Mg", "Mg", "Mg", "Mg", "Mg", "Mg", "Mg", "Mg", "Mg", "Mg", "Mg", "Mg", "Mg", "Mg", "Mg", "O", "O", "O", "O", "O", "O", "O", "O", "O", "O", "O", "O", "O", "O", "O", "O", "Mg", "Mg", "Mg", "Mg", "O", "O", "O", "Mg", "Mg", "Mg", "Mg", "O", "F", "F", "F", "F", "F", "F", "Mg", "Mg", "Mg", "Mg", "O", "O", "O", "Mg", "Mg", "Mg", "Mg", "O", "F", "F", "F", "F", "F", "F", "F", "F", "Mg", "Mg", "Mg", "Mg", "O", "O", "O", "Mg", "Mg", "Mg", "Mg", "O", "F", "F", "F", "F", "F", "F", "F", "F", "Mg", "Mg", "Mg", "Mg", "O", "O", "O", "Mg", "Mg", "Mg", "Mg", "O", "F", "F", "F", "F", "F", "F", "F", "F", "F", "F"], "positions": [[11.847, 11.859, 2.04], [11.847, 2.96, 2.04], [11.847, 5.926, 2.04], [11.847, 8.892, 2.04], [2.948, 11.859, 2.04], [2.948, 2.96, 2.04], [2.948, 5.926, 2.04], [2.948, 8.892, 2.04], [5.915, 11.859, 2.04], [5.915, 2.96, 2.04], [5.915, 5.926, 2.04], [5.915, 8.892, 2.04], [8.881, 11.859, 2.04], [8.881, 2.96, 2.04], [8.881, 5.926, 2.04], [8.881, 8.892, 2.04], [1.464, 1.476, 2.0], [1.464, 4.442, 2.0], [1.464, 7.408, 2.0], [1.464, 10.375, 2.0], [4.431, 1.476, 2.0], [4.431, 4.442, 2.0], [4.431, 7.408, 2.0], [4.431, 10.375, 2.0], [7.397, 1.476, 2.0], [7.397, 4.442, 2.0], [7.397, 7.408, 2.0], [7.397, 10.375, 2.0], [10.364, 1.476, 2.0], [10.364, 4.442, 2.0], [10.364, 7.408, 2.0], [10.364, 10.375, 2.0], [1.432, 1.381, 4.176], [1.415, 4.53, 4.121], [4.471, 1.39, 4.113], [4.471, 4.576, 4.343], [11.858, 11.868, 4.063], [11.841, 2.961, 4.184], [2.941, 11.856, 4.069], [13.801, 13.264, 8.038], [11.764, 3.01, 6.32], [5.268, 12.066, 7.26], [2.864, 4.525, 7.373], [4.57, 4.502, 6.4], [13.401, 10.066, 6.056], [13.319, 13.376, 6.143], [4.525, 13.412, 6.064], [5.992, 13.871, 8.083], [12.93, 5.582, 8.085], [2.694, 3.033, 8.485], [1.432, 7.314, 4.176], [1.415, 10.463, 4.121], [4.471, 7.323, 4.114], [4.471, 10.508, 4.342], [11.858, 17.801, 4.063], [11.842, 8.894, 4.185], [2.941, 17.789, 4.069], [13.801, 19.197, 8.039], [11.764, 8.943, 6.321], [5.268, 17.999, 7.262], [2.865, 10.457, 7.373], [4.57, 10.433, 6.399], [2.954, 8.87, 4.055], [13.4, 16.0, 6.056], [13.319, 19.308, 6.143], [4.525, 19.345, 6.065], [5.993, 19.802, 8.084], [12.929, 11.515, 8.085], [2.694, 8.965, 8.486], [3.521, 12.123, 8.23], [7.365, 1.381, 4.176], [7.348, 4.53, 4.121], [10.404, 1.39, 4.113], [10.403, 4.576, 4.342], [17.791, 11.868, 4.063], [17.774, 2.961, 4.185], [8.874, 11.856, 4.069], [19.733, 13.264, 8.039], [17.696, 3.011, 6.321], [11.201, 12.066, 7.261], [8.797, 4.525, 7.372], [10.503, 4.501, 6.399], [8.886, 2.937, 4.055], [19.332, 10.069, 6.055], [19.253, 13.375, 6.143], [10.458, 13.412, 6.065], [11.925, 13.87, 8.084], [18.864, 5.582, 8.082], [8.626, 3.033, 8.486], [9.454, 6.19, 8.231], [7.365, 7.314, 4.175], [7.348, 10.463, 4.121], [10.404, 7.323, 4.114], [10.404, 10.508, 4.342], [17.791, 17.801, 4.063], [17.774, 8.894, 4.184], [8.873, 17.789, 4.069], [19.735, 19.197, 8.037], [17.697, 8.943, 6.32], [11.202, 17.998, 7.26], [8.797, 10.458, 7.372], [10.503, 10.434, 6.4], [8.886, 8.87, 4.055], [19.333, 15.999, 6.055], [19.253, 19.312, 6.142], [10.458, 19.345, 6.065], [11.925, 19.802, 8.084], [18.861, 11.515, 8.086], [8.626, 8.966, 8.485], [9.453, 12.123, 8.231], [2.954, 2.937, 4.055], [3.521, 18.056, 8.232]], "held_atoms": [0, 1, 2, 3, 4, 5, 6, 7, 8, 9, 10, 11, 12, 13, 14, 15, 16, 17, 18, 19, 20, 21, 22, 23, 24, 25, 26, 27, 28, 29, 30, 31], "kicked_atoms": [39, 49], "direction_of_the_kick": [0, 0, 1], "moves_of_over_0.2_Å_by_the_end_of_the_trial_at_13.8_eV": {"Mg 39": [-0.14, 0.37, 4.62], "Mg 40": [0.04, -0.07, 0.46], "Mg 41": [-0.06, 0.05, 0.35], "Mg 42": [-0.06, 0.35, -0.29], "F 44": [-0.08, 0.27, 0.24], "F 45": [-0.32, -0.45, 0.24], "F 49": [-1.27, -2.18, 5.63], "Mg 53": [-0.07, 0.08, 0.2], "Mg 60": [-0.21, 0.41, 0.52], "O 61": [-0.12, 0.14, 0.19], "F 67": [-0.11, -0.23, 0.65], "F 69": [0.33, -0.2, 0.74], "Mg 72": [0.03, 0.02, 0.21], "Mg 79": [0.37, 0.05, 0.27], "F 85": [0.02, 0.04, 0.23], "F 86": [0.19, 0.4, 0.34], "Mg 98": [-0.17, 0.15, 0.19]}}, "run_times": ["r²SCAN relaxation in VASP (112 atoms): 212 s on 32 vCPUs (AMD EPYC).", "single point in VASP (r²SCAN), 7 runs (110 to 112 atoms): 54 to 1,656 s each on 32 vCPUs (AMD EPYC, Intel Xeon).", "single points of a free atom or molecule in VASP, in several spin states (r²SCAN), 4 runs (2 atoms): 60 to 93 s each on 16 vCPUs (AMD EPYC).", "a leg of a r²SCAN trajectory in VASP, 9 runs (112 atoms): 995 to 5,252 s each on 32 vCPUs (AMD EPYC, Intel Xeon).", "single points in VASP (r²SCAN, r²SCAN+rVV10, PBEsol, RPBE), 2 runs (110 to 112 atoms): 139 to 394 s each on 32 vCPUs (AMD EPYC).", "single points of a free atom or molecule in VASP, in several spin states (r²SCAN, r²SCAN+rVV10, PBEsol, RPBE) (2 atoms): 93 s on 16 vCPUs (AMD EPYC).", "r²SCAN single point in VASP, with Bader's charges by critic2 (112 atoms): 94 s on 32 vCPUs (AMD EPYC).", "single points in VASP (r²SCAN, HSE06), 2 runs (110 to 112 atoms): 348 to 1,505 s each on 32 vCPUs (AMD EPYC).", "single points of a free atom or molecule in VASP, in several spin states (r²SCAN, HSE06) (2 atoms): 87 s on 16 vCPUs (AMD EPYC)."]}